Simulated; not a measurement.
{"formula": "Mg2In8Al", "space_group": "P4/mmm", "property": "orbital make-up of the electronic states", "method": {"name": "r²SCAN, with Löwdin's projections of the states", "program": "our DFT code", "known_error": "In our tests on 61 crystals, our DFT code and VASP agreed within 0.05 eV on a centre and 1 point on a share nine times in ten, but another choice of orbitals often changes a share by 10 to 60% of itself, and typically moves a centre by 0.1 eV, or by 0.3 for an early metal's d and 0.7 for a metal's p."}, "notes": ["Our DFT code projects the states on free atoms' orbitals, made orthogonal by Löwdin's method, and our own script averages over energy, so counts and shares are approximate.", "A shell's centre is the mean energy of the middle 80% of its filled states, over all its element's atoms, and its marks are the means around their 10% and 90% points. Its count includes its share of the bonds, so a formally empty shell has one too.", "Energies are from the Fermi level, and states are counted down to −17 eV. A shell may have gaps between its marks, so its centre is a mean and needn't be a level. Weight in a distant band can pull a mark far out, and the centre too.", "Densities of states are of both spins, and are converged to about 5%, except beside narrow peaks and in dips. Those at the Fermi level are averaged over about 0.1 eV, so beside a steep edge they take in its tail.", "The rest of the states lies in shells that aren't named, such as most elements' outer s, or in no orbital, as between the atoms. Most metals' empty p shells aren't projected on, so their neighbours' counts and shares take in part of that weight.", "These states are calculated without spin–orbit coupling, which would split In 5p."], "structure": {"cell": {"a": 4.568, "c": 12.922}, "sites": [["Mg", "2g", 0, 0, 0.3252], ["In", "2e", 0, 0.5, 0.5], ["In", "2h", 0.5, 0.5, 0.3172], ["In", "4i", 0, 0.5, 0.1416], ["Al", "1a", 0, 0, 0]], "relaxed_in": "r²SCAN", "starting_structure": "a calculated one from the Alexandria database"}, "values": {"filled_shells": {"In 5s": {"electrons_per_atom": 1.3, "centre_eV": -5.01, "lower_mark_eV": -8.7, "upper_mark_eV": -1.1}, "In 5p": {"electrons_per_atom": 2.1, "centre_eV": -3.46, "lower_mark_eV": -7.7, "upper_mark_eV": -0.6}, "Al 3p": {"electrons_per_atom": 2.1, "centre_eV": -3.85, "lower_mark_eV": -7.8, "upper_mark_eV": -0.8}}, "states_at_the_fermi_level_per_eV_per_atom": 0.4, "mean_states_per_eV_per_atom_in_ranges_from_the_fermi_level": {"−1.5 to 0 eV": 0.39, "−0.3 to 0 eV": 0.39, "0 to 0.3 eV": 0.41, "0 to 1.5 eV": 0.43}, "shares_at_the_fermi_level_percent": {"In 5p": 56, "In 5s": 25, "Al 3p": 5, "the rest": 14}, "states_at_the_fermi_level_per_eV_per_atom_of_its_element": {"In 5s": 0.14, "In 5p": 0.31, "Al 3p": 0.22}}, "ground_state": {"method": "r²SCAN", "program": "our DFT code", "energy_above_hull_meV_per_atom": 52, "magnetic_order": "none"}, "notes_on_the_results": {"notes": ["Within 1.5 eV of the Fermi level the density of states, per eV and atom and averaged over about 0.1 eV, is highest (0.48) at +0.80 eV. Within 1.5 eV of the Fermi level it is lowest (0.37) at −1.45 eV."]}, "run_times": {"this_property": ["Our DFT code, r²SCAN single point with density of states (11 atoms, 192 k-points, 1,125-point k-mesh for the density of states): 18 s on 16 vCPUs (AMD EPYC)."]}}